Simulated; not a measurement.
{"formula": "VNiRu2", "space_group": "P4/mmm", "property": "relaxed structure and formation energy", "method": {"name": "r²SCAN", "program": "dft", "known_error": "On alloys and other crystals with few anions or none in our tests, it missed measured formation enthalpies by 0.05 eV per atom and volumes by 1.5% on average. Its competing phases and elements may have used any of our builds. Put on one zero, their energies agreed within 0.13 meV per atom in nine of ten, but about one magnetic run in fifty ended in another state."}, "notes": ["A learned potential took the relaxation's first steps, and DFT finished it. No distortion of lower symmetry was looked for, except any that an order of spins or orbitals brings, so the crystal may be unstable against one.", "The hull is built from a list of measured and predicted phases of these elements, in the same method. Most of those were relaxed by a learned potential and then loosely by DFT, which in a few left the potential's cell as it was.", "In our tests the cohesive energies of 22 transition metals missed by 0.4 eV per atom on average, and a compound carries its elements' errors in proportion.", "The states at the Fermi level are averaged over about 0.1 eV.", "The formation energy is relative to bcc V, ferromagnetic fcc Ni and hcp Ru."], "structure": {"cell": {"a": 3.76, "c": 3.556}, "sites": [["V", "1a", 0, 0, 0], ["Ni", "1c", 0.5, 0.5, 0], ["Ru", "2e", 0, 0.5, 0.5]], "relaxed_in": "r²SCAN", "before_relaxation": {"source": "a calculated one from the Open Quantum Materials Database", "space_group": "P4/mmm", "cell": {"a": 3.773, "c": 3.597}, "sites": [["V", "1a", 0, 0, 0], ["Ni", "1c", 0.5, 0.5, 0], ["Ru", "2e", 0, 0.5, 0.5]]}}, "values": {"formation_energy_eV_per_atom": -0.177, "energy_above_hull_meV_per_atom": 26, "cohesive_energy_eV_per_atom": 5.66, "band_gap_eV": 0.0, "states_at_fermi_level_per_eV_per_atom": 0.9, "unenhanced_sommerfeld_coefficient_mJ_per_K2_per_mol_of_atoms": 2.11, "density_g_per_cm3": 10.3, "volume_Å3_per_atom": 12.57, "magnetic_order": "none", "dimensions_of_bonding": 3, "is_polar": false, "nearest_neighbours_Å": {"Ni–Ru": 2.59, "V–Ru": 2.59}, "neighbours": {"V": "8 Ru at 2.59 Å and 4 Ni at 2.66 Å [cuboctahedron]", "Ni": "8 Ru at 2.59 Å and 4 V at 2.66 Å [cuboctahedron]", "Ru": "4 V at 2.59 Å, 4 Ni at 2.59 Å and 4 Ru at 2.66 Å [cuboctahedron]"}, "shortest_distances_of_other_pairs_Å": {"V–V": 3.56, "Ni–Ni": 3.56}, "lowest_mixture_of_other_formulas": [{"formula": "V3Ru5", "space_group": "Pbam", "share_of_atoms": 0.444, "formation_energy_eV_per_atom": -0.29, "structure_is_by_analogy": true}, {"formula": "VNi3", "space_group": "I4/mmm", "share_of_atoms": 0.333, "formation_energy_eV_per_atom": -0.223, "structure_is_from": "the Materials Project"}, {"formula": "Ru", "share_of_atoms": 0.222}], "energy_above_that_mixture_meV_per_atom": 26}, "notes_on_the_results": {"notes": ["Another structure of this formula, one built by analogy in space group Fm-3m, lies 113 meV per atom above the crystal.", "No lower state came from starting with parallel or opposed spins."]}, "run_times": {"relaxation_and_ground_state": ["The learned potential PET-OMat, first guess at the structure, which DFT may not use (4 atoms): 11 s on 4 vCPUs (AMD EPYC).", "r²SCAN single point, 16 runs: from 4 s (4 atoms, 600 k-points, light settings) to 15 s (8 atoms, 300 k-points, spin-polarised, light settings) on 4 vCPUs (AMD EPYC), summing to 2.8 min.", "r²SCAN relaxation (4 atoms, 686 k-points, 6 steps): 10 s on 4 vCPUs (AMD EPYC).", "r²SCAN relaxation (4 atoms, 4,056 k-points, 6 steps): 11 s on 16 vCPUs (AMD EPYC).", "r²SCAN single point with band energies (4 atoms, 864 k-points, bands at 370 k-points): 13 s on 4 vCPUs (AMD EPYC).", "Together these used 17 vCPU-minutes."]}}